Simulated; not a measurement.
{"formula": "Cu4O3", "space_group": "I4_1/amd", "property": "relaxed structure and ground state", "method": {"name": "LDA", "program": "dft", "in_general": "The crystal is relaxed with density functional theory in a plane-wave PAW code, using LDA, the local density approximation, with spin. DFT starts from a learned potential's guess (PET-MAD or PET-OMat) where that lies near the starting structure, and from the starting structure too where the guess goes far. A few collinear magnetic orders are tried wherever a moment survives, and the relaxation keeps the starting symmetry unless such an order lowers it. All this is at 0 K, for perfectly ordered crystals, without zero-point energy, spin–orbit coupling, a Hubbard U or long-range dispersion forces.", "caveats": ["The ground state's runs didn't search the filling of the open d or f shell, so a state of lower energy, perhaps with a gap, may have been missed.", "Its PAW files were made for PBE, and in tests two programs' LDA formation energies typically differed by 0.01 eV per atom, and by 0.02 in oxides."]}, "structure": {"origin_choice": 2, "cell": {"a": 5.725, "c": 9.637}, "sites": [["Cu", "8c", 0, 0, 0], ["Cu", "8d", 0, 0, 0.5], ["O", "4a", 0, 0.75, 0.125], ["O", "8e", 0, 0.25, 0.1371]], "relaxed_in": "LDA", "starting_structure": "a measured one from the Crystallography Open Database", "before_relaxation": {"space_group": "I4_1/amd", "origin_choice": 2, "cell": {"a": 5.837, "c": 9.932}, "sites": [["Cu", "8c", 0, 0, 0], ["Cu", "8d", 0, 0, 0.5], ["O", "4a", 0, 0.75, 0.125], ["O", "8e", 0, 0.25, 0.1327]]}}, "values": {"volume_Å3_per_atom": 11.28, "density_g_per_cm3": 6.36, "formation_energy_eV_per_atom": -0.653, "band_gap_eV": 0.0, "magnetic_order": "ferromagnetic", "net_spin_moment_μB_per_formula_unit": 0.68, "largest_atomic_spin_moment_μB": 0.19}, "measured": ["Measured at an unlisted temperature: a = 5.837 Å and c = 9.932 Å (O’Keeffe and Bovin, American Mineralogist 63, 180, 1978; COD 9000603). The relaxed volume is 6.7% smaller. In the measured cell, the relaxed fractional coordinates put every atom within 0.05 Å of its measured place."], "notes_on_the_results": {"notes": ["Relaxed Cu₄O₃: space group I4_1/amd, 14 atoms in the primitive cell, 11.28 Å³ per atom, 6.36 g/cm³", "Neighbours: Cu1 has 4 O (2 at 1.87 and 2 at 1.95 Å) and 4 Cu at 2.86 Å [CuO₄ square, angles 83 to 97°]. Cu2 has 2 O at 1.80 Å (180° apart) and 4 Cu at 2.86 Å. O1 has 4 Cu at 1.87 Å. O2 has 4 Cu (2 at 1.80 and 2 at 1.95 Å).", "Formation energy: −0.653 eV per atom, from fcc Cu (space group Fm-3m) and O₂ molecules.", "Magnetism: undecided, since the lowest states are too close to rank with confidence. One has opposed spins and no net moment, and the results here are for another, which is ferromagnetic, with a net moment of 0.68 μB per formula unit (μ₀M = 0.101 T). The moments within atomic spheres, whose radii are about 0.4 of each atom's shortest bond and so grow with it, are Cu1 0.19, O1 0.10, O2 0.06 μB. DFT often gives a metal weak moments that the real one lacks, so these may not be real.", "This is the lowest state found from nine collinear starts. On the structure relaxed from parallel spins, rougher runs with fewer k-points give the states these energies in meV per magnetic atom, by the share of Cu1–Cu1 pairs that are opposed: parallel, 0; half at 2.86 Å and 1/4 at 3.15 Å, +1.3; no moments, +2.3; half at 2.86 Å and 3/4 at 3.15 Å, +2.9. With the full k-points, and relaxed only where that promised a gain, the best other state lies 0.9 meV per magnetic atom higher. The atoms that count as magnetic here are half of the Cu.", "Band gap (LDA): none, so it is a metal. The density of states at the Fermi level, averaged over about 0.1 eV, is 0.53 per eV per atom. Its spin polarisation is 11%, in favour of the majority spin."]}, "run_times": {"this_calculation": ["LDA single point, 11 runs: from 6 s (14 atoms, 75 k-points, spin-polarised) to 1.7 min (28 atoms, 100 k-points, spin-polarised, light settings) on 4 vCPUs (AMD EPYC), summing to 5.5 min.", "LDA single point, 3 runs (28 atoms, spin-polarised): from 27 s (108 k-points, light settings) to 67 s (300 k-points) on 16 vCPUs (Intel Xeon), summing to 2.2 min.", "LDA relaxation (14 atoms, 245 k-points, spin-polarised, 5 steps): 11 s on 16 vCPUs (Intel Xeon).", "LDA single point with band energies (14 atoms, 600 k-points, bands at 153 k-points, spin-polarised): 22 s on 16 vCPUs (Intel Xeon).", "Together these used 66 vCPU-minutes."]}}